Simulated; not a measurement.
{"formula": "Pd3CuZn12", "space_group": "P4/mmm", "property": "orbital make-up of the electronic states", "method": {"name": "r²SCAN, with Löwdin's projections of the states", "program": "our DFT code", "known_error": "In our tests on 61 crystals, our DFT code and VASP agreed within 0.05 eV on a centre and 1 point on a share nine times in ten, but another choice of orbitals often changes a share by 10 to 60% of itself, and typically moves a centre by 0.1 eV, or by 0.3 for an early metal's d and 0.7 for a metal's p."}, "notes": ["Our DFT code projects the states on free atoms' orbitals, made orthogonal by Löwdin's method, and our own script averages over energy, so counts and shares are approximate.", "A shell's centre is the mean energy of the middle 80% of its filled states, over all its element's atoms, and its marks are the means around their 10% and 90% points. Its count includes its share of the bonds, so a formally empty shell has one too.", "In our tests against measurement (in arXiv:1505.05245 and arXiv:2007.11150), r²SCAN put the d states of Zn and Cd 1.6 to 3.2 eV too high.", "Energies are from the Fermi level, and states are counted down to −12 eV, or −17 for Zn 3d. A shell may have gaps between its marks, so its centre is a mean and needn't be a level. Weight in a distant band can pull a mark far out, and the centre too.", "Densities of states are of both spins, and are converged to about 5%, except beside narrow peaks and in dips. Those at the Fermi level are averaged over about 0.1 eV, so beside a steep edge they take in its tail."], "caution": "Some of these results are doubtful; see the notes after them.", "structure": {"cell": {"a": 3.792, "c": 15.227}, "sites": [["Pd", "1a", 0, 0, 0], ["Pd", "2g", 0, 0, 0.2534], ["Cu", "1b", 0, 0, 0.5], ["Zn", "1c", 0.5, 0.5, 0], ["Zn", "1d", 0.5, 0.5, 0.5], ["Zn", "2h", 0.5, 0.5, 0.252], ["Zn", "4i", 0, 0.5, 0.1264], ["Zn", "4i", 0, 0.5, 0.3798]], "relaxed_in": "r²SCAN", "starting_structure": "a calculated one from the Alexandria database"}, "values": {"filled_shells": {"Pd 4d": {"electrons_per_atom": 9.6, "centre_eV": -3.6, "lower_mark_eV": -5.6, "upper_mark_eV": -2.2}, "Cu 3d": {"electrons_per_atom": 9.8, "centre_eV": -3.5, "lower_mark_eV": -4.3, "upper_mark_eV": -2.7}, "Zn 3d": {"electrons_per_atom": 10.0, "centre_eV": -7.84, "lower_mark_eV": -8.5, "upper_mark_eV": -7.2}}, "states_at_the_fermi_level_per_eV_per_atom": 0.27, "mean_states_per_eV_per_atom_in_ranges_from_the_fermi_level": {"−1.5 to 0 eV": 0.31, "−0.3 to 0 eV": 0.29, "0 to 0.3 eV": 0.23, "0 to 1.5 eV": 0.23}, "shares_at_the_fermi_level_percent": {"Pd 4d": 11, "Zn 3d": 2, "Cu 3d": 1, "the rest": 86}, "states_at_the_fermi_level_per_eV_per_atom_of_its_element": {"Pd 4d": 0.15, "Cu 3d": 0.064, "Zn 3d": 0.007}}, "ground_state": {"method": "r²SCAN", "program": "our DFT code", "energy_above_hull_meV_per_atom": 27, "magnetic_order": "none"}, "notes_on_the_results": {"notes": ["Within 1.5 eV of the Fermi level the density of states, per eV and atom and averaged over about 0.1 eV, is highest (0.41) at −1.45 eV. Within 1.5 eV of the Fermi level it is lowest (0.19) at +0.50 eV.", "The rest of the states lies in shells that aren't named, such as most elements' outer s, or in no orbital, as between the atoms. At the Fermi level it is so large that the named shells are a poor description. Most metals' empty p shells aren't projected on, so their neighbours' counts and shares take in part of that weight."]}, "run_times": {"this_property": ["Our DFT code, r²SCAN single point with density of states (16 atoms, 243 k-points, 1,445-point k-mesh for the density of states): 23 s on 16 vCPUs (AMD EPYC)."]}}